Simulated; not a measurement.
{"formula": "Eu3SiO6", "space_group": "Cmc2_1", "property": "band gap", "method": {"name": "HSE06, without phonons or spin–orbit coupling", "program": "The DFT code, with its own PAW data", "known_error": "We have no test on trivalent europium, whose empty 4f level may set the gap, and in our tests on three chalcogenides of divalent europium, whose gaps start from 4f levels, HSE06 was 1 to 1.5 eV narrower than the measured gap."}, "notes": ["HSE06 with spin–orbit coupling isn't set up here for magnets.", "Spin–orbit coupling, which is left out, splits a partly filled f shell, and may change this gap markedly.", "The remaining notes are on the crystal's structure and ground state.", "r²SCAN can make the volume of a compound of divalent Eu 5% too small. It also binds trivalent Eu too weakly, by about 0.6 eV for each Eu atom beyond its usual error, in our test against measurement.", "r²SCAN can choose the wrong magnetic order in a metal."], "caution": "The crystal's structure or ground state is in some doubt; see the notes after the results.", "structure": {"cell": {"a": 9.103, "b": 11.458, "c": 5.483}, "sites": [["Eu", "4a", 0, 0.1026, 0], ["Eu", "8b", 0.1953, 0.3958, 0.0334], ["Si", "4a", 0, 0.3076, 0.5777], ["O", "4a", 0, 0.2922, 0.2807], ["O", "4a", 0, 0.4445, 0.671], ["O", "8b", 0.1424, 0.2459, 0.711], ["O", "8b", 0.1592, 0.012, 0.2699]], "relaxed_in": "r²SCAN", "starting_structure": "a guess, made by putting other elements into another crystal's structure, and relaxing or resizing it with learned potentials"}, "values": {"band_gap_eV": 0.14, "gap_type": null, "least_direct_gap_eV": null, "band_gap_with_spin_orbit_eV": null}, "ground_state": {"method": "r²SCAN", "program": "dft", "energy_above_hull_meV_per_atom": 0, "band_gap_eV": 0.0, "magnetic_order": "ferromagnetic", "kind_of_order_is_decided_in_this_method": false}, "notes_on_the_results": {"notes": ["By itself the majority spin has a gap of 0.14 eV, and the minority spin one of 6.03.", "The band edges were sought over the whole zone, but the least direct gap wasn't.", "HSE06's state is the lowest that the DFT code found in a search among other orbitals, spin states and valences, in the ground state's cell and magnetic order.", "It lies 0.4 meV per atom below the state that HSE06 reaches without a search, which has no gap.", "So the result hangs on a very small difference in energy.", "Atoms of Eu whose moments are alike in size in r²SCAN, at about 6.17 μB, have from 6.14 to 6.30 μB in it.", "Its electrons have less symmetry than the structure, which wasn't relaxed in that state.", "A distortion would probably widen the gap.", "The search can miss a lower state, and doesn't try orders of the charges or orbitals that need a larger cell.", "The gap is from a k-mesh of 54 points, and changes by under 1% on one of 128.", "The remaining notes are on the crystal's structure and ground state.", "Its Eu has a moment of about 6 μB, which marks it as trivalent, or nearly so. The real trivalent ion has no moment in its ground state, since its orbital moment, which is left out here, cancels its spin. r²SCAN also puts its one empty majority-spin 4f level at or just above the Fermi level, which closes any real gap or makes it far too narrow.", "The magnetic order is undecided, since the lowest states are too close to rank with confidence.", "r²SCAN puts europium's filled 4f states too high, which often closes a gap, and then makes its magnetic order unreliable. In that functional the crystal's electrons nearly fill whole bands, so the real one may well be a semiconductor."]}, "run_times": {"this_property": ["HSE06 single point (20 atoms, 54 k-points, spin-polarised): 3.1 min on 16 vCPUs (Intel Xeon).", "HSE06 search for a lower state of the electrons (20 atoms, 54 k-points, spin-polarised): 49 min on 16 vCPUs (Intel Xeon).", "HSE06 single point with a search for the band edges (20 atoms, 54 k-points, spin-polarised): 2.8 min on 16 vCPUs (Intel Xeon).", "HSE06 single point with a search for the band edges, on a denser k-mesh (20 atoms, 128 k-points, spin-polarised): 5.8 min on 16 vCPUs (Intel Xeon).", "Together these used 16 vCPU-hours."]}}